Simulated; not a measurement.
{"formula": "Ba2Au3Bi5", "space_group": "Ibam", "property": "relaxed structure and formation energy", "method": {"name": "r²SCAN+rVV10", "program": "dft"}, "notes": ["The hull is built from a list of measured and predicted phases of these elements, in the same method. Most of those were relaxed by a learned potential and then loosely by DFT, which in a few left the potential's cell as it was.", "In our tests the cohesive energies of 22 transition metals missed by 0.4 eV per atom on average, and a compound carries its elements' errors in proportion.", "Without spin–orbit coupling, which lowers free atoms of Tl, Pb, Bi and Po, the cohesive energy is too high.", "The states at the Fermi level are averaged over about 0.1 eV.", "A label such as Au1 counts that element's sites, in the structure's order.", "The formation energy is relative to bcc Ba, fcc Au and rhombohedral Bi.", "Our list of phases has no other structure of this formula, so none was compared."], "values": {"formation_energy_eV_per_atom": -0.487, "energy_above_hull_meV_per_atom": 74, "cohesive_energy_eV_per_atom": 3.35, "band_gap_eV": 0.0, "states_at_fermi_level_per_eV_per_atom": 0.47, "unenhanced_sommerfeld_coefficient_mJ_per_K2_per_mol_of_atoms": 1.11, "density_g_per_cm3": 10.31, "volume_Å3_per_atom": 30.77, "magnetic_order": "none", "formation_energy_with_spin_orbit_eV_per_atom": -0.477, "band_gap_with_spin_orbit_eV": 0.0, "states_at_fermi_level_with_spin_orbit_per_eV_per_atom": 0.42, "dimensions_of_bonding": 3, "is_polar": false, "nearest_neighbours_Å": {"Au–Bi": 2.78, "Ba–Au": 3.63}, "neighbours": {"Ba": "5 Au (2 at 3.63, 2 at 3.94 and 1 at 3.95 Å) and 10 Bi at 3.78 to 3.94 Å [1 more Bi at 4.51 Å]", "Au1": "4 Bi at 2.86 Å, 4 Ba at 3.63 Å and 2 Au at 3.64 Å", "Au2": "5 Bi (1 at 2.78, 2 at 2.88 and 2 at 2.90 Å) and 3 Ba (2 at 3.94 and 1 at 3.95 Å)", "Bi1": "4 Au at 2.88 Å, 4 Bi at 3.64 Å and 4 Ba at 3.82 Å", "Bi2": "2 Au at 2.90 Å (101° apart), 5 Bi (2 at 3.29 and 3 at 3.64 Å) and 4 Ba (2 at 3.79 and 2 at 3.94 Å)", "Bi3": "3 Au (1 at 2.78 and 2 at 2.86 Å), 2 Bi at 3.29 Å and 4 Ba (1 at 3.78, 2 at 3.87 and 1 at 3.90 Å) [1 more Ba at 4.51 Å]"}, "lowest_mixture_of_other_formulas": [{"formula": "BaAu2Bi2", "space_group": "P2_1/m", "share_of_atoms": 0.5, "formation_energy_eV_per_atom": -0.57, "structure_is_by_analogy": true}, {"formula": "BaAuBi", "space_group": "P6_3/mmc", "share_of_atoms": 0.3, "formation_energy_eV_per_atom": -0.918}, {"formula": "Bi", "share_of_atoms": 0.2}], "energy_above_that_mixture_meV_per_atom": 74}, "structure": {"cell": {"a": 10.676, "b": 15.816, "c": 7.288}, "sites": [["Ba", "8j", 0.2376, 0.1172, 0], ["Au", "4a", 0, 0, 0.25], ["Au", "8j", 0.1231, 0.3858, 0], ["Bi", "4b", 0.5, 0, 0.25], ["Bi", "8g", 0, 0.2695, 0.25], ["Bi", "8j", 0.1162, 0.8848, 0]], "relaxed_in": "r²SCAN+rVV10", "before_relaxation": {"source": "a calculated one from the Alexandria database", "space_group": "Ibam", "cell": {"a": 11.443, "b": 15.988, "c": 7.097}, "sites": [["Ba", "8j", 0.2306, 0.1169, 0], ["Au", "4a", 0, 0, 0.25], ["Au", "8j", 0.1487, 0.3962, 0], ["Bi", "4b", 0.5, 0, 0.25], ["Bi", "8g", 0, 0.2836, 0.25], ["Bi", "8j", 0.108, 0.8785, 0]]}}, "notes_on_the_results": {"notes": ["DFT reaches this structure both by itself and after a learned potential has taken the relaxation's first steps. No distortion of lower symmetry was looked for, except any that an order of spins or orbitals brings, so the crystal may be unstable against one.", "The values with spin–orbit coupling rest on a further run, with no atom moved. All the others leave it out. The coupling's change in the states at the Fermi level is only rough, above all near a band's edge, since its tetrahedra aren't corrected for the bands' curvature.", "No lower state came from starting with parallel spins."], "on_the_method": {"known_error": "On compounds with a large volume per atom in our tests, it missed measured formation enthalpies by 0.06 eV per atom and volumes by 1.7% on average. Its competing phases and elements may have used any of our builds. Put on one zero, their energies agreed within 0.13 meV per atom in nine of ten, but about one magnetic run in fifty ended in another state."}}, "run_times": {"relaxation_and_ground_state": ["The learned potential PET-MAD, first guess at the structure, which DFT may not use (20 atoms): 10 s on 4 vCPUs (Intel Xeon).", "r²SCAN+rVV10 single point, 6 runs (20 atoms): from 12 s (24 k-points, spin-polarised) to 31 s (72 k-points, spin-polarised, light settings) on 16 vCPUs, summing to 2.1 min.", "r²SCAN+rVV10 relaxation, 3 runs (20 atoms): from 18 s (24 k-points, 4 steps) to 50 s (72 k-points, 7 steps) on 16 vCPUs (Intel Xeon), summing to 1.7 min.", "r²SCAN+rVV10 single point with band energies (20 atoms, 72 k-points, bands at 76 k-points): 56 s on 16 vCPUs (Intel Xeon).", "r²SCAN+rVV10 single point with density of states (20 atoms, 45 k-points, 360-point k-mesh for the density of states): 66 s on 16 vCPUs (Intel Xeon).", "r²SCAN+rVV10+SOC single point with density of states (20 atoms, 45 k-points, 360-point k-mesh for the density of states): 2.1 min on 16 vCPUs (Intel Xeon).", "Together these used 2.1 vCPU-hours."]}}